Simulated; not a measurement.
{"formula": "Cr3Ni", "space_group": "Pm-3n", "property": "orbital make-up of the electronic states", "method": {"name": "r²SCAN, with Löwdin's projections of the states", "program": "our DFT code", "known_error": "In our tests on 61 crystals, our DFT code and VASP agreed within 0.05 eV on a centre and 1 point on a share nine times in ten, but another choice of orbitals often changes a share by 10 to 60% of itself, and typically moves a centre by 0.1 eV, or by 0.3 for an early metal's d and 0.7 for a metal's p."}, "notes": ["Our DFT code projects the states on free atoms' orbitals, made orthogonal by Löwdin's method, and our own script averages over energy, so counts and shares are approximate.", "A shell's centre is the mean energy of the middle 80% of its filled states, over all its element's atoms, and its marks are the means around their 10% and 90% points. Its count includes its share of the bonds, so a formally empty shell has one too.", "Energies are from the Fermi level, and states are counted down to −12 eV, or −17 for Cr 3d. A shell may have gaps between its marks, so its centre is a mean and needn't be a level. Weight in a distant band can pull a mark far out, and the centre too.", "Densities of states are of both spins, and are converged to about 5%, except beside narrow peaks and in dips. Those at the Fermi level are averaged over about 0.1 eV, so beside a steep edge they take in its tail.", "The rest of the states lies in shells that aren't named, such as most elements' outer s, or in no orbital, as between the atoms. Most metals' empty p shells aren't projected on, so their neighbours' counts and shares take in part of that weight.", "The remaining notes are on the crystal's structure and ground state.", "r²SCAN puts the magnetic metals Cr, Fe and Co too low in energy beside many of their compounds, so one that has been made can seem unstable, most of all where that element is among its competing phases.", "r²SCAN can give a metal moments that are too large, or that the real one lacks, and can choose the wrong order."], "caution": "The crystal's structure or ground state is in some doubt; see the notes after the results.", "values": {"filled_shells": {"Cr 3d": {"electrons_per_atom": 5.1, "centre_eV": -2.27, "lower_mark_eV": -4.1, "upper_mark_eV": -0.6}, "Ni 3d": {"electrons_per_atom": 8.8, "centre_eV": -2.29, "lower_mark_eV": -3.7, "upper_mark_eV": -0.8}}, "states_at_the_fermi_level_per_eV_per_atom": 0.62, "mean_states_per_eV_per_atom_in_ranges_from_the_fermi_level": {"−1.5 to 0 eV": 1.23, "−0.3 to 0 eV": 0.68, "0 to 0.3 eV": 0.85, "0 to 1.5 eV": 0.81}, "shares_at_the_fermi_level_percent": {"Cr 3d": 72, "Ni 3d": 17, "the rest": 11}, "states_at_the_fermi_level_per_eV_per_atom_of_its_element": {"Cr 3d": 0.6, "Ni 3d": 0.43}}, "structure": {"cell": {"a": 4.602}, "sites": [["Cr", "6c", 0.25, 0, 0.5], ["Ni", "2a", 0, 0, 0]], "relaxed_in": "r²SCAN", "starting_structure": "a calculated one from the Alexandria database"}, "ground_state": {"method": "r²SCAN", "program": "our DFT code", "energy_above_hull_meV_per_atom": 133, "magnetic_order": "antiferromagnetic"}, "notes_on_the_results": {"notes": ["Within 1.5 eV of the Fermi level the density of states, per eV and atom and averaged over about 0.1 eV, is highest (1.88) at −1.45 eV. Within 1.5 eV of the Fermi level it is lowest (0.51) at +0.65 eV.", "The remaining notes are on the crystal's structure and ground state.", "Another structure of this formula, one from the Materials Project in space group Fm-3m, lies 29 meV per atom below the crystal.", "In its magnetic order, a distortion strains the crystal by up to 0.4%, which is averaged out in the structure that is given."]}, "run_times": {"this_property": ["Our DFT code, r²SCAN single point with density of states (8 atoms, 8×8×8 k-mesh, 14×14×14 k-mesh for the density of states, spin-polarised): 60 s on 16 vCPUs (Intel Xeon)."]}}